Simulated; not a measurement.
{"formula": "SrZn2InGa", "space_group": "I4mm", "property": "relaxed structure and formation energy", "method": {"name": "r²SCAN", "program": "dft", "known_error": "On alloys and other crystals with few anions or none in our tests, it missed measured formation enthalpies by 0.05 eV per atom and volumes by 1.5% on average. Its competing phases and elements may have used any of our builds. Put on one zero, their energies agreed within 0.13 meV per atom in nine of ten, but about one magnetic run in fifty ended in another state."}, "notes": ["A learned potential took the relaxation's first steps, and DFT finished it. No distortion of lower symmetry was looked for, except any that an order of spins or orbitals brings, so the crystal may be unstable against one.", "The hull is built from a list of measured and predicted phases of these elements, in the same method. Most of those were relaxed by a learned potential and then loosely by DFT, which in a few left the potential's cell as it was.", "The states at the Fermi level are averaged over about 0.1 eV.", "Our list of phases has no other structure of this formula, so none was compared."], "structure": {"cell": {"a": 4.443, "c": 11.19}, "sites": [["Sr", "2a", 0, 0, 0], ["Zn", "4b", 0, 0.5, 0.2333], ["In", "2a", 0, 0, 0.3747], ["Ga", "2a", 0, 0, 0.6181]], "relaxed_in": "r²SCAN", "before_relaxation": {"source": "a calculated one from the Open Quantum Materials Database", "space_group": "I4mm", "cell": {"a": 4.439, "c": 11.41}, "sites": [["Sr", "2a", 0, 0, 0], ["Zn", "4b", 0, 0.5, 0.2341], ["In", "2a", 0, 0, 0.3769], ["Ga", "2a", 0, 0, 0.6177]]}}, "values": {"formation_energy_eV_per_atom": -0.374, "energy_above_hull_meV_per_atom": 50, "cohesive_energy_eV_per_atom": 2.37, "band_gap_eV": 0.0, "states_at_fermi_level_per_eV_per_atom": 0.31, "unenhanced_sommerfeld_coefficient_mJ_per_K2_per_mol_of_atoms": 0.73, "density_g_per_cm3": 6.06, "volume_Å3_per_atom": 22.09, "magnetic_order": "none", "dimensions_of_bonding": 3, "is_polar": true, "nearest_neighbours_Å": {"Zn–Ga": 2.57, "In–Ga": 2.72, "Sr–Ga": 3.41}, "neighbours": {"Sr": "4 Ga at 3.41 Å, 8 Zn (4 at 3.43 and 4 at 3.72 Å) and 4 In at 3.44 Å", "Zn": "2 Ga at 2.57 Å, 2 In at 2.73 Å, 4 Zn at 3.14 Å and 4 Sr (2 at 3.43 and 2 at 3.72 Å) [distorted cuboctahedron]", "In": "1 Ga at 2.72 Å, 4 Zn at 2.73 Å and 4 Sr at 3.44 Å", "Ga": "4 Zn at 2.57 Å, 1 In at 2.72 Å and 4 Sr at 3.41 Å"}, "lowest_mixture_of_other_formulas": [{"formula": "Sr4Zn51", "space_group": "R-3", "share_of_atoms": 0.314, "formation_energy_eV_per_atom": -0.219, "structure_is_from": "the Materials Project"}, {"formula": "SrIn2", "space_group": "P6_3/mmc", "share_of_atoms": 0.3, "formation_energy_eV_per_atom": -0.621, "structure_is_from": "the Materials Project"}, {"formula": "SrZn2Ga2", "space_group": "I4/mmm", "share_of_atoms": 0.233, "formation_energy_eV_per_atom": -0.419, "structure_is_by_analogy": true}, {"formula": "Sr2ZnGa7", "space_group": "P-4m2", "share_of_atoms": 0.152, "formation_energy_eV_per_atom": -0.468, "structure_is_from": "Alexandria"}], "energy_above_that_mixture_meV_per_atom": 50}, "notes_on_the_results": {"notes": ["The formation energy is relative to fcc Sr (ferromagnetic in r²SCAN, unlike the real metal; the moments lower that metal by about 8 meV per Sr atom), hcp Zn, tetragonal In and α-Ga.", "No lower state came from starting with parallel spins."]}, "run_times": {"relaxation_and_ground_state": ["The learned potential PET-MAD, first guess at the structure, which DFT may not use (5 atoms): 13 s on 4 vCPUs (Intel Xeon).", "r²SCAN single point, 5 runs (5 atoms): from 8 s (75 k-points, spin-polarised) to 19 s (864 k-points) on 4 vCPUs (Intel Xeon), summing to 69 s.", "r²SCAN relaxation (5 atoms, 400 k-points, 5 steps): 20 s on 4 vCPUs (Intel Xeon).", "r²SCAN relaxation (5 atoms, 864 k-points, 4 steps): 13 s on 16 vCPUs (Intel Xeon).", "r²SCAN single point with band energies (5 atoms, 400 k-points, bands at 184 k-points): 33 s on 4 vCPUs (Intel Xeon).", "Together these used 12 vCPU-minutes."]}}